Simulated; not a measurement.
{"subject": "A step of wet etching: the Si–C bond of Si(OH)₃–CH=CH₂, attacked in water by F⁻, with 3 further water molecules", "context": "The cluster is a free molecule that stands for one site of a low-k film, as made or after a plasma, with no lattice to hold it. The etchant is met in ammonium fluoride and buffered HF. Clusters and etchants are crossed systematically, so this needn't be a workable etch, and one step's rate isn't a film's etch rate.", "cluster_smiles": "C=[CH:2][Si:1](O)(O)O", "etchant_smiles": "[F-:3]", "numbered_atoms": "1 is the centre, 2 leaves it, and 3 or an atom like it attacks. Protons on N, O, S and halogens are free to move, so the names are of the starting forms.", "total_charge": -1, "method": {"search": "A learned potential (OrbMol-v2), with a correction for the solvent that we fitted to DFT, searched at random for the complexes, intermediates and saddles, with protons passing directly or by way of the other molecules. It kept only paths on which the named etchant breaks the named bond, though a water may bind the centre too, and which leave the cluster's other bonds whole. So an attack by another of the molecules, on another bond or on a capping group may be faster. Most of that search ran on a quicker network that we taught to copy the potential, which then refined the lowest. All structures are closed shells, so no path by way of radicals, or of the solid's own electrons and holes, was searched.", "structures_and_vibrations": "B3LYP-D4 in PySCF, in a C-PCM continuum of water with SMD's radii (but at least 2 Å for metals), then converged the lowest candidates, followed each saddle downhill to both its ends by relaxations in short steps, and gave the vibrations, by differences of its forces. Its basis is def2-SVP on H to F, and def2-TZVP on heavier atoms without the main groups' f functions, with diffuse functions on N, chalcogens and halogens. Every structure, vibration and energy here is from DFT or beyond. ", "energies": "Final energies are single points by PySCF, in the def2-TZVPD basis with density fitting, in SMD's continuum of water at 25 °C, with SMD18's radii for Br and I and at least 2 Å for each metal. Elements past Kr have def2's scalar-relativistic core potentials, and there is no other relativity, no spin–orbit coupling and no counterpoise correction. The second continuum is C-PCM, with 1.2 times the van der Waals radii (1.32 Å for H, and at least 2.4 Å for metals) and no surface tensions. The values in a vacuum are on the same structures. There most ions with two or more negative charges don't bind their last electrons, which only the basis holds in. CCSD(T) is a composite estimate of its basis limit in a vacuum, with ωB97M-V's solvation energy added: Hartree–Fock in quadruple zeta, MP2's correlation extrapolated from triple and quadruple zeta (both by PySCF), and Psi4's DLPNO-CCSD(T) less its local MP2 in triple zeta, with its normal cut-offs, but for a tight one on pairs and looser ones on triples. The bases are jun-cc-pV(n+d)Z for H, B to F and Al to Cl, cc-pwCVnZ for the d block, and aug-cc-pwCVnZ less its highest diffuse shell for the heavier p block, with core potentials from Cu on. The d block's outer cores and the heavier p block's d shells are correlated, and other cores are frozen. On 14 small reactions of ours, the local approximation was 0.014 eV (0.6% of their mean size) from canonical CCSD(T) on average, and at most 0.04 eV (3%), and bound every complex a little too weakly.", "charges_and_bond_orders": "Charges, Wiberg's bond orders (both in intrinsic atomic orbitals) and frontier levels are ωB97M-V's in SMD. Atoms are numbered by their lines in that point's own structure, and angles are in degrees.", "free_energies": "A free energy adds to each method's energy the zero-point and thermal terms of a rigid rotor and harmonic oscillator, with Grimme's free-rotor entropy for soft modes, at 1 mol/L. Each state is the lowest arrangement that was found for it, with no symmetry number or entropy of conformers, so values are for one bond. Changes of conformer and of hydrogen bonds, the moves of protons away from an intermediate's centre or within the reactants' and products' complexes, and a metal's uptake of water are all taken to be fast.", "barriers_and_rates": "The barrier is the largest rise in free energy along the path, from the separate reactants, their complex, or any intermediate that is reached before that rise's top. B3LYP-D4, with estimated thermal terms, judges which minima off the path are so reached. But where such a minimum seemed deep enough to raise the barrier, and its way in lay within about 30 kJ/mol of that top, ωB97M-V at 25 °C settles it for all methods. Every method's barrier is along the path that is lowest by ωB97M-V, which needn't be its own lowest. Rates are Eyring's, with no tunnelling or recrossing. The continuum is that of pure water at 25 °C at every temperature, which is a rough stand-in for a hot or concentrated bath, and its own entropy is counted in the energy. Bringing molecules together costs a gas's entropy here, so a barrier from the separate reactants probably grows too fast with temperature, by roughly 15 kJ/mol in 100 K, and these rates give no reliable activation energy."}, "known_errors": "These calculations missed their check against measurements, in every method. On 31 measured rates of molecules in water, ωB97M-V's barriers are 13 kJ/mol (17%) off on average, which is over a hundredfold in rate. It orders 49 of 53 clearly different pairs of molecules' rates rightly, but its differences are about as far off as the measured ones are large. Against 19 etch rates of Si, Ge and their compounds, each taken as one site's barrier, it's 27 kJ/mol (30%) off, and orders only 16 of 21 clear pairs rightly, so it doesn't predict selectivities. Its 22 activation energies are 30 kJ/mol (51%) too low on average. No molecule tested an oxidation, fluoride's attack on Si, or any bond of Si or Ge but Si–O, and nothing tested HfO₂, ZrO₂, a low-k film or any III–V compound but AlN. In our own tests, three new searches in place of the one, with an earlier and less thorough way of following them up, moved 102 barriers by 4 kJ/mol (6%) on average, 13 of them by over 10, and by at most 26. Converging and vibrating the structures again in a triple-zeta basis on every atom moved 21 smaller cases' barriers by 1.2 kJ/mol (1.4%) on average, and by at most 4. The forces leave out the grid's response. Adding it, on a finer grid, moved 34 structures' free energies by 0.3 kJ/mol on average (0.4% of a typical barrier), and by at most 3.", "separate_reactants": {"about": "The zero of every level is the cluster alone at 1 mol/L, and the etchant together with its waters at 1 mol/L, each in the continuum.", "cluster": {"centre": "Si3", "centre's_charge": 1.85, "centre's_neighbours": [{"atoms": "Si3–C2", "group": "CH(C), which leaves", "length_ang": 1.842, "bond_order": 0.77, "charge": -0.63}, {"atoms": "Si3–O4", "group": "OH", "length_ang": 1.647, "bond_order": 0.74, "charge": -0.92, "hydrogen_bonds_accepted": 0, "angle_from_the_leaving_atom": 112}, {"atoms": "Si3–O5", "group": "OH", "length_ang": 1.643, "bond_order": 0.76, "charge": -0.91, "hydrogen_bonds_accepted": 0, "angle_from_the_leaving_atom": 107}, {"atoms": "Si3–O6", "group": "OH", "length_ang": 1.647, "bond_order": 0.74, "charge": -0.92, "hydrogen_bonds_accepted": 0, "angle_from_the_leaving_atom": 114}], "highest_filled_eV": -10.302, "lowest_empty_eV": 0.761}, "etchant_with_its_waters": {"molecules": "F⁻ + 3 H₂O", "highest_filled_eV": -11.043, "imaginary_modes_counted_as_real_per_cm": ["44i"]}}, "mechanism": "associative: the centre takes a new group, and the bond breaks afterwards", "lowest_path_found": [{"point": "the reactants' complex", "molecules": "SiC₂H₆O₃ + F⁻ + 3 H₂O", "free_energy_at_25_C_kJ_per_mol": {"ωB97M-V": 17.7, "PBE0-D3(BJ)": 13.9, "r²SCAN-D4": 8.6, "LC-ωPBE-D3(BJ)": 23.7, "CCSD(T)": 21.0, "ωB97M-V in C-PCM": 8.4}, "energy_without_thermal_terms_by_ωB97M-V_kJ_per_mol": -60.6, "centre": "Si3", "centre's_charge": 1.8, "centre's_neighbours": [{"atoms": "Si3–C2", "group": "CH(C), which leaves", "length_ang": 1.845, "bond_order": 0.79, "charge": -0.6}, {"atoms": "Si3–O4", "group": "OH", "length_ang": 1.645, "bond_order": 0.77, "charge": -0.96, "hydrogen_bonds_accepted": 0, "angle_from_the_leaving_atom": 110}, {"atoms": "Si3–O5", "group": "OH", "length_ang": 1.65, "bond_order": 0.75, "charge": -0.94, "hydrogen_bonds_accepted": 0, "angle_from_the_leaving_atom": 108}, {"atoms": "Si3–O6", "group": "OH", "length_ang": 1.65, "bond_order": 0.75, "charge": -0.95, "hydrogen_bonds_accepted": 0, "angle_from_the_leaving_atom": 108}]}, {"point": "saddle 1", "what": "Between the two ends of its descents, Si3–F7 forms.", "unstable_mode_per_cm": "178i", "that_mode_mostly_changes": ["Si3–F7"], "free_energy_at_25_C_kJ_per_mol": {"ωB97M-V": 51.6, "PBE0-D3(BJ)": 58.7, "r²SCAN-D4": 49.8, "LC-ωPBE-D3(BJ)": 61.6, "CCSD(T)": 57.4, "ωB97M-V in C-PCM": 48.9}, "energy_without_thermal_terms_by_ωB97M-V_kJ_per_mol": -28.5, "centre": "Si3", "centre's_charge": 1.78, "centre's_neighbours": [{"atoms": "Si3–C2", "group": "CH(C), which leaves", "length_ang": 1.876, "bond_order": 0.73, "charge": -0.58}, {"atoms": "Si3–O4", "group": "OH", "length_ang": 1.665, "bond_order": 0.74, "charge": -0.92, "hydrogen_bonds_accepted": 0, "angle_from_the_leaving_atom": 100}, {"atoms": "Si3–O5", "group": "OH", "length_ang": 1.675, "bond_order": 0.69, "charge": -0.88, "hydrogen_bonds_accepted": 1, "angle_from_the_leaving_atom": 100}, {"atoms": "Si3–O6", "group": "OH", "length_ang": 1.677, "bond_order": 0.7, "charge": -0.89, "hydrogen_bonds_accepted": 1, "angle_from_the_leaving_atom": 98}, {"atoms": "Si3–F7", "group": "F", "length_ang": 2.159, "bond_order": 0.24, "charge": -0.71, "hydrogen_bonds_accepted": 1, "angle_from_the_leaving_atom": 179}]}, {"point": "intermediate 1", "what": "an adduct", "molecules": "SiC₂H₆O₃F⁻ + 3 H₂O", "free_energy_at_25_C_kJ_per_mol": {"ωB97M-V": 40.7, "PBE0-D3(BJ)": 44.7, "r²SCAN-D4": 37.3, "LC-ωPBE-D3(BJ)": 50.1, "CCSD(T)": 40.5, "ωB97M-V in C-PCM": 32.5}, "energy_without_thermal_terms_by_ωB97M-V_kJ_per_mol": -39.6, "centre": "Si3", "centre's_charge": 1.8, "centre's_neighbours": [{"atoms": "Si3–C2", "group": "CH(C), which leaves", "length_ang": 1.881, "bond_order": 0.73, "charge": -0.59}, {"atoms": "Si3–O4", "group": "OH", "length_ang": 1.755, "bond_order": 0.56, "charge": -0.91, "hydrogen_bonds_accepted": 1, "angle_from_the_leaving_atom": 97}, {"atoms": "Si3–O5", "group": "OH", "length_ang": 1.702, "bond_order": 0.67, "charge": -0.89, "hydrogen_bonds_accepted": 1, "angle_from_the_leaving_atom": 117}, {"atoms": "Si3–O6", "group": "OH", "length_ang": 1.702, "bond_order": 0.67, "charge": -0.88, "hydrogen_bonds_accepted": 1, "angle_from_the_leaving_atom": 121}, {"atoms": "Si3–F7", "group": "F", "length_ang": 1.792, "bond_order": 0.43, "charge": -0.68, "hydrogen_bonds_accepted": 0, "angle_from_the_leaving_atom": 89}]}, {"point": "saddle 2", "what": "Between the two ends of its descents, Si3–C2 breaks, H15 moves from O5 to O9 and H19 moves from O9 to C2.", "unstable_mode_per_cm": "526i", "that_mode_mostly_changes": ["C2–H19", "O9–H19"], "free_energy_at_25_C_kJ_per_mol": {"ωB97M-V": 141.2, "PBE0-D3(BJ)": 139.8, "r²SCAN-D4": 122.9, "LC-ωPBE-D3(BJ)": 157.8, "CCSD(T)": 145.4, "ωB97M-V in C-PCM": 133.7}, "energy_without_thermal_terms_by_ωB97M-V_kJ_per_mol": 74.3, "centre": "Si3", "centre's_charge": 1.92, "centre's_neighbours": [{"atoms": "Si3–C2", "group": "CH(C), which leaves", "length_ang": 2.645, "bond_order": 0.2, "charge": -0.62}, {"atoms": "Si3–O4", "group": "OH", "length_ang": 1.646, "bond_order": 0.75, "charge": -0.9, "hydrogen_bonds_accepted": 0, "angle_from_the_leaving_atom": 78}, {"atoms": "Si3–O5", "group": "OH", "length_ang": 1.642, "bond_order": 0.75, "charge": -0.91, "hydrogen_bonds_accepted": 1, "angle_from_the_leaving_atom": 89}, {"atoms": "Si3–O6", "group": "OH", "length_ang": 1.653, "bond_order": 0.72, "charge": -0.89, "hydrogen_bonds_accepted": 1, "angle_from_the_leaving_atom": 83}, {"atoms": "Si3–F7", "group": "F", "length_ang": 1.644, "bond_order": 0.56, "charge": -0.62, "hydrogen_bonds_accepted": 0, "angle_from_the_leaving_atom": 173}], "other_changing_bonds": [{"atoms": "C2–H19", "length_ang": 1.555, "bond_order": 0.31}, {"atoms": "O9–H19", "length_ang": 1.106, "bond_order": 0.55}]}, {"point": "the products' complex", "molecules": "SiH₂O₃F⁻ + C₂H₄ + 3 H₂O", "free_energy_at_25_C_kJ_per_mol": {"ωB97M-V": -63.8, "PBE0-D3(BJ)": -60.1, "r²SCAN-D4": -72.7, "LC-ωPBE-D3(BJ)": -54.3, "CCSD(T)": -66.1, "ωB97M-V in C-PCM": -62.6}, "energy_without_thermal_terms_by_ωB97M-V_kJ_per_mol": -128.5, "centre": "Si3", "centre's_charge": 1.92, "centre's_neighbours": [{"atoms": "Si3–C2", "group": "CH₂(C), which leaves", "length_ang": 3.986, "bond_order": 0, "charge": -0.34}, {"atoms": "Si3–O4", "group": "O", "length_ang": 1.576, "bond_order": 0.99, "charge": -1.1, "hydrogen_bonds_accepted": 2}, {"atoms": "Si3–O5", "group": "OH", "length_ang": 1.657, "bond_order": 0.7, "charge": -0.93, "hydrogen_bonds_accepted": 0}, {"atoms": "Si3–O6", "group": "OH", "length_ang": 1.642, "bond_order": 0.74, "charge": -0.96, "hydrogen_bonds_accepted": 0}, {"atoms": "Si3–F7", "group": "F", "length_ang": 1.632, "bond_order": 0.58, "charge": -0.61, "hydrogen_bonds_accepted": 0}], "imaginary_modes_counted_as_real_per_cm": ["13i"]}], "barrier": {"at_25_C_kJ_per_mol": {"ωB97M-V": 141.2, "PBE0-D3(BJ)": 139.8, "r²SCAN-D4": 122.9, "LC-ωPBE-D3(BJ)": 157.8, "CCSD(T)": 145.4, "ωB97M-V in C-PCM": 133.7}, "range_over_the_methods_kJ_per_mol": 34.9, "that_range_as_percent_of_ωB97M-V's_barrier": 25, "by_ωB97M-V_it_runs": "from the separate reactants to saddle 2", "its_parts_by_ωB97M-V_kJ_per_mol": {"energy_in_a_vacuum": -17.0, "the_continuum": 91.3, "zero_point_energy": 5.6, "thermal_enthalpy": -5.7, "minus_T_times_entropy": 67.0}, "the_same_rise_by_the_structures'_B3LYP-D4_kJ_per_mol": 164.6}, "rates": [{"celsius": 25, "barrier_by_ωB97M-V_kJ_per_mol": 141.2, "log10_of_the_rate_per_second_with_1_mol_per_L_of_etchant": {"ωB97M-V": -11.9, "PBE0-D3(BJ)": -11.7, "r²SCAN-D4": -8.7, "LC-ωPBE-D3(BJ)": -14.8, "CCSD(T)": -12.7, "ωB97M-V in C-PCM": -10.6}, "log10_of_the_dilute_rate_constant_from_the_separate_reactants_by_ωB97M-V_L_per_mol_s": -11.9}, {"celsius": 80, "barrier_by_ωB97M-V_kJ_per_mol": 153.0, "log10_of_the_rate_per_second_with_1_mol_per_L_of_etchant": {"ωB97M-V": -9.8, "PBE0-D3(BJ)": -9.6, "r²SCAN-D4": -7.1, "LC-ωPBE-D3(BJ)": -12.2, "CCSD(T)": -10.4, "ωB97M-V in C-PCM": -8.7}}], "net_reaction": {"about": "That bond's reaction with the neutral reagent, between separate molecules in the continuum with no explicit water, each at 1 mol/L but for water, which is pure. Against eight measured equilibria, ωB97M-V's net reactions are 28 kJ/mol (109%) too favourable for the four in which HF replaces a borate's OH, and 6 (47%) off on average for the rest. Against the NBS tables (Wagman et al., J. Phys. Chem. Ref. Data 11, Suppl. 2, 1982), ωB97M-V in SMD hydrates a lone HF 14 kJ/mol (43%) too weakly, and a water 4 kJ/mol (16%) too strongly, which by itself makes the side with HF too high.", "smiles": "C=C[Si](O)(O)O + F >> C=C + O[Si](O)(O)F", "free_energy_at_25_C_kJ_per_mol": {"ωB97M-V": -137.4, "PBE0-D3(BJ)": -129.7, "r²SCAN-D4": -142.1, "LC-ωPBE-D3(BJ)": -131.9, "CCSD(T)": -138.5, "ωB97M-V in C-PCM": -141.1}, "energy_without_thermal_terms_by_ωB97M-V_kJ_per_mol": -131.2}, "other_saddles_or_held_points": {"about": "These are the structures' own B3LYP-D4 energies, with no thermal terms, above the reactants' complex. None is on the paths above.", "list": [{"between": ["the products' complex", "a side reaction's product"], "is_a_saddle": true, "energy_kJ_per_mol": 139.3, "changing_bonds_ang": ["C–Si 2.59", "Si–F 2.66"]}, {"between": ["the reactants' complex", "a side reaction's product"], "is_a_saddle": true, "energy_kJ_per_mol": 163.5, "changing_bonds_ang": ["C–Si 2.85", "C–Si 2.01", "C–H 1.25", "F–H 1.36"]}]}, "starts_in_the_search": 6652, "series": ["Si(OH)₃ bound to an organic group, in which what changes is the group that leaves", "Si(OH)₃–CH=CH₂ with each etchant"], "structures_ang": {"the separate cluster": ["C 1.510 -1.035 0.882", "C 0.306 -0.459 1.038", "Si -0.606 0.404 -0.309", "O 0.299 0.530 -1.681", "O -1.063 1.862 0.295", "O -1.996 -0.348 -0.770", "H 2.040 -1.017 -0.077", "H 2.020 -1.548 1.705", "H -0.171 -0.513 2.027", "H 1.204 0.868 -1.618", "H -1.611 2.448 -0.250", "H -1.934 -1.192 -1.243"], "the reactants' complex": ["C -2.675 1.573 -2.563", "C -1.675 2.054 -1.806", "Si -0.552 1.021 -0.769", "O 0.989 1.143 -1.329", "O -1.065 -0.546 -0.847", "O -0.634 1.589 0.778", "F 2.596 -0.268 0.088", "O 0.196 -1.999 2.739", "O 0.915 -2.200 0.095", "O 1.364 0.525 2.285", "H -2.895 0.501 -2.615", "H -3.317 2.228 -3.163", "H -1.513 3.141 -1.800", "H 1.685 0.626 -0.820", "H -0.418 -1.234 -0.555", "H 0.065 1.254 1.402", "H 0.713 -2.602 3.294", "H 0.450 -2.223 1.812", "H 1.216 -2.982 -0.390", "H 1.663 -1.529 0.057", "H 1.925 0.248 1.513", "H 0.966 -0.318 2.594"], "saddle 1": ["C -0.462 -2.790 0.559", "C 0.657 -2.054 0.649", "Si 0.779 -0.214 0.993", "O 1.571 -0.259 2.456", "O -0.849 0.180 1.002", "O 1.685 0.218 -0.350", "F 0.931 1.910 1.349", "O -0.065 3.227 -0.755", "O -0.066 0.914 -2.513", "O -2.315 -0.231 -1.294", "H -0.440 -3.868 0.357", "H -1.456 -2.349 0.685", "H 1.611 -2.586 0.510", "H 1.751 0.635 2.788", "H -0.983 1.119 1.208", "H 1.985 1.139 -0.296", "H 0.307 2.784 0.048", "H -0.114 2.507 -1.417", "H 0.605 0.560 -1.894", "H -0.902 0.494 -2.206", "H -1.845 -0.153 -0.429", "H -2.385 -1.185 -1.450"], "intermediate 1": ["C 1.813 2.095 -1.997", "C 2.147 1.407 -0.893", "Si 0.999 0.344 0.151", "O -0.216 0.061 -1.083", "O 1.350 -1.319 0.244", "O -0.224 1.043 1.106", "F 2.098 0.582 1.546", "O -2.543 -1.228 -0.587", "O -2.824 0.417 1.676", "O -0.749 -3.143 0.455", "H 0.798 2.072 -2.409", "H 2.536 2.720 -2.536", "H 3.187 1.503 -0.549", "H 0.150 -0.341 -1.882", "H 2.029 -1.513 0.907", "H 0.130 1.350 1.952", "H -2.843 -0.748 0.214", "H -1.703 -0.748 -0.818", "H -2.798 -0.072 2.512", "H -1.879 0.642 1.485", "H 0.026 -2.539 0.392", "H -1.484 -2.587 0.115"], "saddle 2": ["C -2.763 0.192 0.390", "C -1.704 0.914 -0.030", "Si 0.606 0.728 1.245", "O -0.140 1.951 2.056", "O 1.381 1.074 -0.161", "O 0.127 -0.834 1.496", "F 1.940 0.675 2.204", "O 1.009 -2.387 -0.888", "O -0.174 -0.130 -1.938", "O 3.426 -0.868 -0.733", "H -3.761 0.607 0.607", "H -2.699 -0.900 0.540", "H -1.932 1.993 -0.158", "H -1.021 2.183 1.725", "H 0.910 0.801 -0.988", "H -0.789 -1.010 1.230", "H 0.793 -2.135 0.029", "H 0.556 -1.685 -1.412", "H -0.801 0.261 -1.114", "H -0.595 0.156 -2.762", "H 2.924 -0.062 -0.499", "H 2.707 -1.527 -0.840"], "the products' complex": ["C -1.706 -1.119 0.944", "C -0.663 -1.734 1.511", "Si 0.459 1.899 0.316", "O 1.465 0.885 -0.351", "O 0.051 1.568 1.887", "O -0.911 2.193 -0.540", "F 1.122 3.377 0.517", "O -1.444 0.555 -2.644", "O 2.994 -0.653 1.178", "O 0.649 -1.023 -1.944", "H -2.636 -0.940 1.493", "H -1.671 -0.771 -0.093", "H -0.695 -2.086 2.547", "H 2.406 -0.065 0.618", "H -0.336 0.685 2.017", "H 0.265 -1.912 0.957", "H -1.255 0.948 -3.509", "H -0.711 -0.097 -2.487", "H 2.382 -1.271 1.604", "H -1.098 1.631 -1.335", "H 0.353 -1.755 -1.382", "H 0.978 -0.314 -1.303"]}, "run_times": ["search by a learned potential (OrbMol-v2) plus a model of solvation, 3 runs (10 to 22 atoms): 78 to 2,226 s each on 16 vCPUs (AMD EPYC, Intel Xeon).", "convergence of saddles, with the descents to their ends, by B3LYP-D4 in C-PCM water, in PySCF, 4 runs (22 atoms): 315 to 551 s each on 8 vCPUs (AMD EPYC).", "relaxation of the lowest candidates by B3LYP-D4 in C-PCM water, in PySCF, 3 runs (22 atoms): 183 to 347 s each on 8 vCPUs (AMD EPYC, Intel Xeon).", "vibrations by B3LYP-D4 in C-PCM water, in PySCF, 5 runs (22 atoms): 378 to 503 s each on 16 vCPUs (AMD EPYC, Intel Xeon).", "relaxation of the lowest candidates by B3LYP-D4 in C-PCM water, in PySCF, 5 runs (2 to 12 atoms): 12 to 149 s each on 4 vCPUs (AMD EPYC, Intel Xeon).", "vibrations by B3LYP-D4 in C-PCM water, in PySCF, 5 runs (2 to 12 atoms): 7 to 197 s each on 4 vCPUs (AMD EPYC, Intel Xeon).", "search by a learned potential (OrbMol-v2) plus a model of solvation, 3 runs (2 to 8 atoms): 11 to 142 s each on 4 vCPUs (AMD EPYC).", "def2-TZVPD single points in PySCF, in four functionals in SMD water, and in ωB97M-V also in C-PCM and a vacuum, 10 runs (2 to 22 atoms): 11 to 955 s each on 4 vCPUs (AMD EPYC, Intel Xeon)."]}